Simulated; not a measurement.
{"formula": "Ta4V2C3S3", "space_group": "C2/c", "property": "relaxed structure and formation energy", "method": {"name": "r²SCAN", "program": "dft", "known_error": "On magnetic metals in our tests, it missed measured formation enthalpies by 0.08 eV per atom and volumes by 2% on average. Its competing phases and elements may have used any of our builds. Put on one zero, their energies agreed within 0.13 meV per atom in nine of ten, but about one magnetic run in fifty ended in another state."}, "notes": ["A learned potential took the relaxation's first steps, and DFT finished it. No distortion of lower symmetry was looked for, except any that an order of spins or orbitals brings, so the crystal may be unstable against one.", "The values with spin–orbit coupling rest on a further run, with no atom moved and the spins started along c. All the others leave it out.", "The hull is built from a list of measured and predicted phases of these elements, in the same method. Most of those were relaxed by a learned potential and then loosely by DFT, which in a few left the potential's cell as it was.", "In our tests the cohesive energies of 22 transition metals missed by 0.4 eV per atom on average, and a compound carries its elements' errors in proportion.", "The states at the Fermi level are averaged over about 0.1 eV.", "A label such as Ta1 counts that element's sites, in the structure's order.", "Our list of phases has no other structure of this formula, so none was compared.", "r²SCAN can give a metal moments that are too large, or that the real one lacks, and can choose the wrong order."], "structure": {"cell": {"a": 9.786, "b": 5.656, "c": 11.772, "beta": 106.09}, "sites": [["Ta", "8f", 0.1147, 0.0881, 0.0957], ["Ta", "8f", 0.221, 0.0825, 0.4043], ["V", "8f", 0.0512, 0.4193, 0.9095], ["C", "4c", 0.25, 0.25, 0], ["C", "8f", 0.0822, 0.2523, 0.5], ["S", "4e", 0, 0.9046, 0.25], ["S", "8f", 0.16, 0.4233, 0.25]], "relaxed_in": "r²SCAN", "before_relaxation": {"source": "a calculated one from the Open Quantum Materials Database", "space_group": "C2/c", "cell": {"a": 9.75, "b": 5.627, "c": 11.829, "beta": 105.9}, "sites": [["Ta", "8f", 0.1161, 0.0856, 0.098], ["Ta", "8f", 0.2185, 0.0821, 0.402], ["V", "8f", 0.0536, 0.4184, 0.9152], ["C", "4c", 0.25, 0.25, 0], ["C", "8f", 0.082, 0.2536, 0.5], ["S", "4e", 0, 0.8999, 0.25], ["S", "8f", 0.1583, 0.4249, 0.25]]}}, "values": {"formation_energy_eV_per_atom": -0.852, "energy_above_hull_meV_per_atom": 147, "cohesive_energy_eV_per_atom": 6.93, "band_gap_eV": 0.0, "states_at_fermi_level_per_eV_per_atom": 0.37, "unenhanced_sommerfeld_coefficient_mJ_per_K2_per_mol_of_atoms": 0.88, "density_g_per_cm3": 10.16, "volume_Å3_per_atom": 13.04, "magnetic_order": "antiferromagnetic", "kind_of_order_is_decided_in_this_method": true, "net_moment_μB_per_formula_unit": 0.0, "formation_energy_with_spin_orbit_eV_per_atom": -0.847, "band_gap_with_spin_orbit_eV": 0.0, "states_at_fermi_level_with_spin_orbit_per_eV_per_atom": 0.38, "dimensions_of_bonding": 3, "is_polar": false, "nearest_neighbours_Å": {"V–C": 2.12, "Ta–C": 2.15, "V–S": 2.54}, "neighbours": {"Ta1 and Ta2": "3 C at 2.15 to 2.21 Å, 3 S at 2.58 to 2.61 Å, 4 V (1 at 2.81 to 2.82 and 3 at 3.21 to 3.30 Å) and 6 Ta at 2.88 to 3.49 Å [TaC₃S₃ octahedron, angles 79 to 98°]", "V": "3 C (2 at 2.12 and 1 at 2.17 Å), 3 S (1 at 2.54, 1 at 2.56 and 1 at 2.57 Å), 1 V at 2.75 Å and 8 Ta (2 at 2.81 to 2.82 and 6 at 3.21 to 3.30 Å) [VC₃S₃ octahedron, angles 75 to 99°]", "C1": "4 Ta (2 at 2.16 and 2 at 2.17 Å) and 2 V at 2.17 Å", "C2": "2 V at 2.12 Å and 4 Ta (1 at 2.15, 1 at 2.16 and 2 at 2.21 Å)", "S1 and S2": "2 V at 2.54 to 2.57 Å and 4 Ta at 2.58 to 2.61 Å"}, "lowest_mixture_of_other_formulas": [{"formula": "Ta6C5", "space_group": "P3_112", "share_of_atoms": 0.367, "formation_energy_eV_per_atom": -0.718, "structure_is_by_analogy": true}, {"formula": "VS", "space_group": "P6_3/mmc", "share_of_atoms": 0.3, "formation_energy_eV_per_atom": -1.319, "structure_is_from": "the Materials Project"}, {"formula": "TaC", "space_group": "Fm-3m", "share_of_atoms": 0.167, "formation_energy_eV_per_atom": -0.688, "structure_is_from": "the Materials Project"}, {"formula": "Ta3VS6", "space_group": "P6_322", "share_of_atoms": 0.167, "formation_energy_eV_per_atom": -1.354, "structure_is_from": "the Materials Project"}], "energy_above_that_mixture_meV_per_atom": 147}, "notes_on_the_results": {"notes": ["Through its 3 C and 3 S, each Ta shares a face with 1 Ta, edges with 5 Ta and 4 V, and corners with 5 Ta (Ta–C/S–Ta 133 to 180°) and 4 V. Through its 3 C and 3 S, V shares a face with 1 V, edges with 8 Ta and 1 V, and corners with 8 Ta and 1 V (V–C–V 180°).", "The formation energy is relative to bcc Ta, bcc V, graphite and orthorhombic S₈."]}, "run_times": {"relaxation_and_ground_state": ["The learned potential PET-OMat, first guess at the structure, which DFT may not use (24 atoms): 8 s on 4 vCPUs (Intel Xeon).", "r²SCAN single point (24 atoms, 32 k-points, spin-polarised): 36 s on 4 vCPUs (Intel Xeon).", "r²SCAN single point, 15 runs: from 16 s (24 atoms, 144 k-points, light settings) to 2.7 min (48 atoms, 96 k-points, spin-polarised, light settings) on 16 vCPUs, summing to 16 min.", "r²SCAN relaxation, 2 runs (24 atoms, 144 k-points, spin-polarised, 7 steps): 85 to 87 s each on 16 vCPUs (Intel Xeon).", "r²SCAN single point with band energies (24 atoms, 288 k-points, bands at 219 k-points, spin-polarised): 6.4 min on 16 vCPUs (Intel Xeon).", "r²SCAN single point with density of states (24 atoms, 64 k-points, 512-point k-mesh for the density of states, spin-polarised): 62 s on 16 vCPUs (AMD EPYC).", "r²SCAN+SOC single point with density of states (24 atoms, 64 k-points, 512-point k-mesh for the density of states): 3.1 min on 16 vCPUs (Intel Xeon).", "Together these used 8.0 vCPU-hours."]}}